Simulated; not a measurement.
{"formula": "AuCdSb", "space_group": "F-43m", "property": "Seebeck coefficient against doping and temperature", "of": {"carriers": "electrons"}, "method": {"name": "Boltzmann equation at a constant relaxation time, on r²SCAN's bands with spin–orbit coupling", "program": "The DFT code and BoltzTraP2 26.3.1", "known_error": "In our tests on six undoped semimetals at 300 K, it had the wrong sign in four, and missed the measured coefficients by 9 to 177 μV/K. In later tests with the DFT code on ScAs and WSi₂, whose bands overlap by over 1 eV, it had the right signs, and missed their small coefficients by up to 7 μV/K. Our only test on a doped crystal whose bands overlap by over 0.1 eV in r²SCAN was Cu₃SbSe₄, which is really a semiconductor, and there it missed measured coefficients by up to 340 μV/K."}, "notes": ["Each mass is that of one parabolic band with as many electrons and the same conductivity or Seebeck coefficient. Those are of the electrons alone, and count the undoped crystal's own among them.", "While one sign of carrier conducts, the coefficient depends on how the relaxation time changes with energy, and not on its length. The second set of values has scattering in proportion to the density of states, which in doped crystals missed measurements by more, nearly always falling short, and sometimes had the wrong sign. Among undoped semimetals it had the measured sign in CoSi, NbP, NbAs, TaAs and ScAs, but on r²SCAN's bands not in Fe₂VAl.", "Doping only moves the Fermi level in the static crystal's bands, which is crude at 10²¹ per cm³. Phonon drag and polarons are left out, and whether the crystal can be so doped or so heated isn't calculated."], "caution": "Some of these results are doubtful; see the notes after them.", "values": {"net_doping_per_cm3": [1e+18, 1e+19, 1e+20, 1e+21], "seebeck_coefficient_microvolt_per_K": {"300 K": [2, 2, 1, -2], "600 K": [2, 2, 1, -3], "900 K": [1, 1, 1, -4]}, "seebeck_coefficient_with_scattering_by_density_of_states_microvolt_per_K": {"300 K": [2, 2, 2, 1], "600 K": [2, 2, 2, 1], "900 K": [2, 2, 2, 0]}, "conductivity_over_relaxation_time_1e18_per_ohm_m_s": {"300 K": [400, 400, 400, 400], "600 K": [400, 400, 400, 410], "900 K": [410, 410, 410, 410]}, "undoped_seebeck_coefficient_microvolt_per_K": {"300 K": 2, "600 K": 2, "900 K": 2}, "undoped_seebeck_coefficient_with_scattering_by_density_of_states_microvolt_per_K": {"300 K": 2, "600 K": 2, "900 K": 2}, "undoped_conductivity_over_relaxation_time_1e18_per_ohm_m_s": {"300 K": 400, "600 K": 400, "900 K": 410}, "undoped_carriers_of_each_sign_per_cm3": {"300 K": 2.1e+21, "600 K": 2.1e+21, "900 K": 2.2e+21}, "fermi_level_above_the_conduction_band_bottom_eV": {"300 K": [0.78, 0.78, 0.79, 0.88], "600 K": [0.78, 0.78, 0.79, 0.88], "900 K": [0.78, 0.78, 0.79, 0.88]}, "conductivity_mass_in_electron_masses": {"300 K": [0.31, 0.31, 0.31, 0.31], "600 K": [0.31, 0.31, 0.31, 0.3], "900 K": [0.3, 0.3, 0.3, 0.3]}, "seebeck_mass_in_electron_masses": {"300 K": [0.78, 0.78, 0.81, 1.1], "600 K": [0.84, 0.84, 0.86, 1.0], "900 K": [0.86, 0.86, 0.87, 0.97]}, "highest_power_factor_over_relaxation_time_1e10_W_per_m_K2_s": {"300 K": 0.14, "600 K": 0.29, "900 K": 0.65}, "doping_at_that_power_factor_per_cm3": {"300 K": 1e+21, "600 K": 1e+21, "900 K": 1e+21}, "seebeck_coefficient_at_that_power_factor_microvolt_per_K": {"300 K": -2, "600 K": -3, "900 K": -4}, "overlap_of_these_bands_eV": 1.66}, "structure": {"cell": {"a": 6.605}, "sites": [["Au", "4a", 0, 0, 0], ["Cd", "4c", 0.25, 0.25, 0.25], ["Sb", "4d", 0.75, 0.75, 0.75]], "relaxed_in": "r²SCAN", "starting_structure": "a calculated one from the Materials Project"}, "ground_state": {"method": "r²SCAN", "program": "dft", "energy_above_hull_meV_per_atom": 8, "magnetic_order": "none"}, "notes_on_the_results": {"notes": ["The undoped crystal's own electrons and holes change the coefficient by 10 μV/K or more up to 10²¹ per cm³ at 300 K, up to 10²¹ at 600 K and up to 10²¹ at 900 K, and the second set's often at heavier doping and lower temperature too. Those values, of which some even have their sign reversed, hang on the overlap, and on giving electrons and holes the same relaxation time. r²SCAN can close a real gap. HSE06 gives these bands no gap.", "The bands have an overlap of 1.66 eV, against an overlap of 1.56 eV without spin–orbit coupling. A narrow gap or an overlap can change much with the method, and these results with it.", "Within 0.3 eV of their bottom, the conduction bands have minima at X (3 valleys). Valleys with a barrier of under 15 meV between them count as one.", "BoltzTraP2 interpolated the bands from 642 k-points that symmetry leaves distinct, and misses further points in and around the overlap by about 7 meV.", "If the real crystal has a gap, even HSE06 may leave it too narrow or closed, since the structure was relaxed without one, which can move the bonds that set it.", "The undoped values hang on the overlap, and the coefficient above all on the assumption that electrons and holes have the same relaxation time.", "The highest power factor is sought among the dopings of 10¹⁷ to 10²¹ per cm³ that give the coefficient the carriers' own sign, and leave the Fermi level within 0.5 eV of the overlap. At 300, 600 and 900 K it is still rising at one of those limits. At 300, 600 and 900 K its coefficient is under 100 μV/K in size, so the carriers' own conduction of heat would leave a poor thermoelectric."]}, "run_times": {"this_property": ["r²SCAN+SOC single point with band energies, 2 runs (3 atoms, 9×9×9 k-mesh): 15 s (bands at 29 k-points) and 23 s (bands at 136 k-points) on 4 vCPUs (AMD EPYC).", "r²SCAN+SOC single point with band energies, 2 runs (3 atoms, 9×9×9 k-mesh): 13 s (bands at 248 k-points) and 14 s (bands at 249 k-points) on 16 vCPUs (AMD EPYC).", "BoltzTraP2, band interpolation and Boltzmann transport (3 atoms, 10 bands, 642 irreducible k-points): 31 s on 4 vCPUs (AMD EPYC).", "BoltzTraP2, band interpolation and search for valleys (3 atoms, 10 bands, 642 irreducible k-points): 28 s on 4 vCPUs (AMD EPYC).", "Together these used 14 vCPU-minutes."]}}